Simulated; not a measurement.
{"formula": "ZrPN3", "space_group": "C2/c", "property": "surface energy and band edges", "of": {"face": "(0 0 1)", "termination": "half a plane of N, with N at 0.68 Å beneath it as cut"}, "method": {"name": "r²SCAN on a slab", "program": "dft"}, "notes": ["The cut leaves half of one plane on each side, and a face that ends in a whole plane can have very different values.", "The cut breaks 13.8 Zr–N (2.15 to 2.45 Å) and 4.6 P–N (1.69 Å) bonds per nm², for the two new faces together.", "The slab is bare and stoichiometric. A learned potential (PET-OMat) chose its cut and starting positions, from which r²SCAN relaxed it, with its middle held.", "The remaining notes are on the crystal's structure and ground state.", "The gap in r²SCAN is typically 20 to 30% too narrow, by our tests."], "caution": "Some of these results are doubtful; see the notes after them.", "values": {"surface_energy_J_per_m2": null, "ionisation_energy_eV": null, "electron_affinity_eV": null}, "structure": {"cell": {"a": 9.821, "b": 8.862, "c": 5.261, "beta": 105.36}, "sites": [["Zr", "4e", 0, 0.1034, 0.25], ["Zr", "4e", 0, 0.6739, 0.25], ["P", "8f", 0.2097, 0.4079, 0.2533], ["N", "8f", 0.1211, 0.1043, 0.6561], ["N", "8f", 0.1285, 0.2578, 0.1343], ["N", "8f", 0.1435, 0.4698, 0.5002]], "relaxed_in": "r²SCAN", "starting_structure": "a calculated one from the Alexandria database", "slab": {"atoms": 80, "thickness_A": 20.3, "surface_cell": {"a": 6.61, "b": 6.61, "gamma": 95.9}}}, "ground_state": {"method": "r²SCAN", "program": "dft", "energy_above_hull_meV_per_atom": 0, "magnetic_order": "none"}, "notes_on_the_results": {"notes": ["More than 3.5 Å below the face, neighbouring atoms move 0.5 Å against each other as the slab relaxes, so it may no longer be a piece of this crystal. So its figures are unreliable, and none is given as a value."], "on_the_method": {"known_error": "None applies, since it gives no value."}}, "run_times": {"this_property": ["The learned potential PET-OMat, first guess at the structure, which DFT may not use (20 atoms): 11 s on 4 vCPUs (AMD EPYC).", "The learned potential PET-OMat, screening and relaxations of candidate slabs, 4 runs: from 1.9 min (at most 128 atoms, 1 face) to 11 min (at most 128 atoms, 14 faces) on 16 vCPUs (Intel Xeon), summing to 21 min.", "r²SCAN relaxation in a fixed cell, 6 runs (cell with vacuum): from 19 s (60 atoms, 9 k-points, 6 steps) to 64 s (120 atoms, 6 k-points, 7 steps) on 16 vCPUs, summing to 3.2 min.", "r²SCAN single point, 7 runs (cell with vacuum): from 11 s (80 atoms, 4 k-points) to 64 s (80 atoms, 16 k-points) on 16 vCPUs, summing to 3.3 min.", "r²SCAN single point, 4 runs: from 11 s (20 atoms, 4×4×4 k-mesh) to 17 s (40 atoms, 6 k-points, cell with vacuum) on 4 vCPUs (AMD EPYC), summing to 51 s.", "r²SCAN single point with band energies, 3 runs (cell with vacuum): from 30 s (60 atoms, 16 k-points, bands at 29 k-points) to 65 s (120 atoms, 8 k-points, bands at 17 k-points) on 16 vCPUs (AMD EPYC), summing to 2.3 min.", "r²SCAN single point with band energies, 2 runs (20 atoms, bands at 1 k-point): 8 s (36 k-points) and 10 s (54 k-points) on 4 vCPUs (AMD EPYC).", "HSE06 single point with band energies (20 atoms, 54 k-points, bands at 5 k-points): 22 s on 16 vCPUs (Intel Xeon).", "HSE06 single point, 2 runs (cell with vacuum): 29 s (40 atoms, 6 k-points) and 2.3 min (80 atoms, 4 k-points) on 16 vCPUs.", "Together these used 8.8 vCPU-hours.", "These runs were for 3 cuts of its faces together."]}}